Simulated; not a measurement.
{"material": "HfO2 with V on 12.5% of the cation sites and N on 6.25% of the anion sites, stress-free", "series": ["Fluorite oxides with 4 V on cation sites and 4 N on anion sites, in a cell of 32 formula units, stress-free: the host changes", "HfO2 with 4 X on cation sites and 4 N on anion sites, in a cell of 32 formula units, stress-free: the element X changes", "HfO2 with n V on cation sites and n N on anion sites, in a cell of 32 formula units, stress-free: the number n changes"], "method": "Plane-wave PAW DFT in our DFT code, with static nuclei, in a neutral periodic cell of 32 formula units, Hf28V4O60N4. Structures were searched with the learned potential PET-MAD, which also proposed the steps, and relaxed on r²SCAN+rVV10's forces at the k-point (¼, ¼, ¼). Values in r²SCAN, PBEsol and LDA are each relaxed again in that functional, on its own lattice, and HSE06's are single points on the r²SCAN+rVV10 structures. Energies, gaps and charges are taken on four k-points that include Γ, after a search for lower electronic states, which also tries spin in the main method, and in the others if the gap is narrow. A gap is between the last filled and the first empty level there, a defect's included. The smooth cutoff is centred at 570 eV, or 510 eV in HSE06. The cell's edges are free and its angles held. The polar phase's long axis is a, its polar and spacer layers alternate along b, and its polar axis is c. Space groups are those of the pure oxides. The starting state was tested for a plateau by relaxing its atoms further, towards 0.001 eV/Å, and then its cell if they moved, and any fall of over 0.5 meV per formula unit was kept. The reversed states and any minimum on a route weren't tested so. The cations are in one fixed quasi-random arrangement. Coordinations are Hoppe's effective ones, with their weighted bond lengths. The dopants' and vacancies' sites aren't searched again in the reversed state, so it can differ in energy. Uniform reversal is a climbing elastic band on which the rows of anions along c are held in step, as is the ions' net shift along a and b. The atoms are otherwise free. A barrier is its top over the starting state. That top wasn't tested for a second unstable direction, so a lower way may lie beside it. The polarisation is half the charge that a reversal moves along c, by Berry phases. Those phases, and the images' and the reversed state's energies, are at (¼, ¼, ¼). The steepest slope is the field along c at which the band's own path would run downhill throughout. Nothing is relaxed in a field, so it only estimates the intrinsic coercive field. Real films switch by nuclei and moving walls, at lower fields. The free path holds no atoms, and its barrier depends on the cell's size. It was searched with PET-MAD, on which its way between the saddles rests. The other methods have only the saddle that is highest in the main one.", "known_errors": ["The checks against measurements give mean differences, for r²SCAN+rVV10 unless another method is named. Our marks were set beforehand. A value's is in brackets, and changes between compositions or stresses have to be within 50% of their size, with 80% going the right way.", "The polarisation by the tetragonal route, against spontaneous ones inferred from Y-doped HfO2 films: 12% off on 3 values (mark 20%). This met our marks.", "That polarisation, against √3 times the remanent one of (111) HfO2 films with Ce, Y or Zr: 2.1 times as large on 5 values (mark 20%); the changes are 46% off; 2 of 2 go the right way. This missed our marks. A remanent value counts only the part of a film that is polar and switches.", "The steepest slope of a uniform reversal's energy against its polarisation, on the route where it's least, against the coercive fields along c of (111) HfO2 films with Ce, Y or Zr: 7.7 times as large on 5 values (mark 50%). This missed our marks. Films switch by nuclei and moving walls.", "Barriers have no measured values. Other dopants weren't checked, nor the effects of vacancies or strain.", "VASP's r²SCAN+rVV10 differs by 4% on 22 barriers (of 74 meV per formula unit on average).", "In undoped crystals, on 24 barriers (of 106 meV per formula unit on average), the differences from the RPA are 5% for r²SCAN+rVV10, 7% for r²SCAN, 5% for PBEsol, 9% for LDA and 12% for HSE06.", "The free path is searched twice, the second time harder, and the lower sound one is kept. ", "Our DFT code warns that the Berry phases' mesh is coarse, but 2×2×4 k-points changed 15 polarisations by 0.3% at most.", "Another quasi-random arrangement of the dopants changed 48 uniform barriers by 11% on average, and 37 meV per formula unit at most."], "starting_state": {"r²SCAN+rVV10": {"a_b_c_A": [5.29, 4.989, 5.038], "volume_per_cation_site_A3": 33.24, "by_element": {"V": {"coordination": 4.0, "bond_A": 1.811, "bader_charge_e": 2.2}, "Hf": {"coordination": 6.4, "bond_A": 2.117, "bader_charge_e": 2.72}, "O": {"coordination": 3.1, "bond_A": 2.092, "bader_charge_e": -1.34}, "N": {"coordination": 1.0, "bond_A": 1.648, "bader_charge_e": -1.22}}, "mean_anion_shifts_from_fluorite_A": {"tetragonal_along_a": 0.409, "polar_along_c": 0.183, "antipolar_along_c": 0.268}}, "gap_eV": {"r²SCAN+rVV10": 2.39, "HSE06": 3.66}}, "uniform_reversal": {"by the tetragonal structure": {"motion": "The threefold oxygens go back through their fluorite sites, and the same layers end polar.", "barrier_meV_per_formula_unit": {"r²SCAN+rVV10": 83.4, "r²SCAN": 82.5, "PBEsol": 77.0, "LDA": 75.8, "HSE06": 90.5}, "polarisation_uC_per_cm2": {"r²SCAN+rVV10": 39.2, "r²SCAN": 35.9, "PBEsol": 40.0, "LDA": 44.9}, "steepest_slope_as_a_field_there_and_back_MV_per_cm": {"r²SCAN+rVV10": [39.4, 20.7], "PBEsol": [36.9, 19.6], "LDA": [25.8, 23.5]}, "reversed_state's_energy_meV_per_formula_unit": {"r²SCAN+rVV10": 35.0, "r²SCAN": 39.4, "PBEsol": 30.5, "LDA": 25.1}, "no_field": "In r²SCAN the band takes another way, or is too irregular for one.", "r²SCAN+rVV10": {"tetragonal_minimum": "a distorted one, in which only 54% of the Hf and Zr that could have eight bonds keep them", "anions'_mean_travel_against_the_cations_A": 0.43, "effective_charge_of_an_anion_over_that_travel_e": -1.89, "images": {"charge_switched_uC_per_cm2": [0.0, 11.5, 17.7, 23.3, 32.4, 40.0, 41.9, 47.4, 58.5, 66.7, 73.0, 78.3], "energy_meV_per_formula_unit": [0.0, 5.4, 16.7, 25.4, 27.9, 22.8, 18.0, 34.9, 66.6, 83.7, 72.0, 46.5, 35.0], "largest_force_left_eV_per_A": 0.07}}, "top": {"r²SCAN+rVV10": {"a_b_c_A": [5.274, 5.022, 5.022], "volume_per_cation_site_A3": 33.25, "by_element": {"V": {"coordination": 3.8, "bond_A": 1.813, "bader_charge_e": 2.2}, "Hf": {"coordination": 6.1, "bond_A": 2.107, "bader_charge_e": 2.73}, "O": {"coordination": 3.0, "bond_A": 2.079, "bader_charge_e": -1.33}, "N": {"coordination": 1.2, "bond_A": 1.712, "bader_charge_e": -1.27}}, "mean_anion_shifts_from_fluorite_A": {"tetragonal_along_a": 0.382, "polar_along_c": -0.13, "antipolar_along_c": -0.137}}, "gap_eV": {"r²SCAN+rVV10": 2.18, "HSE06": 3.34}}}, "with the layers changing roles": {"motion": "The spacer layers turn polar as the polar ones turn into spacers. Halfway is the Pbcn structure, or the tetragonal one where the antipolar shift vanishes.", "no_band_to_a_reversed_state": "In r²SCAN+rVV10 the reversed state relaxed to a structure nearer to the tetragonal phase. It ended 0.34 Å rms from the pure tetragonal phase, with 2 atoms over 0.7 Å from its sites, and 39% of the way to the polar phase."}, "across the cation planes": {"motion": "The threefold oxygens go on through a plane of cations, by the Pbcm structure. That moves charge the opposite way to the other two routes.", "no_band_to_a_reversed_state": "In r²SCAN+rVV10 the reversed state distorted past our own limits for counting it as that phase, or changed its variant. It ended 0.34 Å rms from the pure polar phase, with 7 atoms over 0.7 Å from its sites, and 35% of the way to the Pbcn phase."}}, "lowest_free_path_found": {"search": "PET-MAD relaxed 6 paths, towards 1 reversed state. The one that was kept, by its r²SCAN+rVV10 top, began as the route by the tetragonal structure, taken as a moving front. It has 4 high summits in PET-MAD, of which r²SCAN+rVV10 refined 2.", "barrier_meV_per_formula_unit": {"r²SCAN+rVV10": 60.3, "r²SCAN": 58.0, "PBEsol": 54.2, "LDA": 57.8, "HSE06": 58.3}, "r²SCAN+rVV10": {"barrier_eV_per_cell": 1.93, "barrier_over_the_lowest_uniform_one": 0.72, "rows_of_oxygen_at_the_top": {"under a fifth of the way": 0, "on their way": 6, "over four fifths of the way": 2}}, "top": {"r²SCAN+rVV10": {"a_b_c_A": [5.288, 5.017, 5.037], "volume_per_cation_site_A3": 33.41, "by_element": {"V": {"coordination": 4.1, "bond_A": 1.809, "bader_charge_e": 2.2}, "Hf": {"coordination": 6.1, "bond_A": 2.109, "bader_charge_e": 2.72}, "O": {"coordination": 3.0, "bond_A": 2.08, "bader_charge_e": -1.34}, "N": {"coordination": 1.2, "bond_A": 1.688, "bader_charge_e": -1.24}}, "mean_anion_shifts_from_fluorite_A": {"tetragonal_along_a": 0.388, "polar_along_c": -0.117, "antipolar_along_c": -0.175}}, "gap_eV": {"r²SCAN+rVV10": 2.14, "HSE06": 3.3}}}, "changes": {"from": "HfO2, stress-free", "the barrier to uniform reversal by the tetragonal structure, in meV per formula unit": {"r²SCAN+rVV10": -2.2, "r²SCAN": -2.1, "PBEsol": -2.8, "LDA": -3.1, "HSE06": 10.3, "methods_agree_on_the_sign": "no"}, "the barrier on the lowest free path found, in meV per formula unit": {"r²SCAN+rVV10": -0.6, "methods_agree_on_the_sign": "too close to tell", "note": "The two paths lead to different reversed states, by different routes, which the methods can rank differently."}, "the polarisation that reverses by the tetragonal structure, in μC/cm²": {"r²SCAN+rVV10": -14.7, "r²SCAN": -16.3, "PBEsol": -14.4, "LDA": -12.0, "methods_agree_on_the_sign": "yes"}}, "r²SCAN+rVV10_structure_at_the_top_by_the_tetragonal_structure": {"cell_A": [[10.547, 0.0, 0.0], [0.0, 10.044, 0.0], [0.0, 0.0, 10.044]], "fractional_positions": {"V": "0.9918 0.9869 0.0055; 0.2844 0.4969 0.2793; 0.5022 0.5216 0.5452; 0.5207 0.7538 0.7752", "Hf": "0.9857 0.0080 0.5173; 0.0005 0.2323 0.2466; 0.0091 0.2374 0.7768; 0.9937 0.4940 0.0177; 0.9877 0.5030 0.5130; 0.0021 0.7538 0.2576; 0.0159 0.7393 0.7743; 0.2644 0.0193 0.2734; 0.2546 0.9927 0.7641; 0.2526 0.2476 0.0252; 0.2337 0.2518 0.5287; 0.2558 0.4958 0.7703; 0.2490 0.7347 0.0267; 0.2225 0.7512 0.5076; 0.4874 0.0008 0.0278; 0.4915 0.0003 0.5290; 0.5049 0.2637 0.2839; 0.5039 0.2494 0.7667; 0.4913 0.5081 0.0207; 0.5008 0.7512 0.2815; 0.7558 0.9894 0.2666; 0.7597 0.0097 0.7745; 0.7244 0.2398 0.0196; 0.7369 0.2416 0.5189; 0.7673 0.4915 0.2602; 0.7649 0.5036 0.7660; 0.7379 0.7405 0.0218; 0.7430 0.7447 0.5218", "O": "0.1540 0.1231 0.1491; 0.0982 0.1381 0.3970; 0.1412 0.1154 0.6488; 0.0945 0.0933 0.9024; 0.0874 0.3491 0.1078; 0.1860 0.4007 0.3787; 0.0814 0.3593 0.6195; 0.1690 0.3393 0.8634; 0.1591 0.6167 0.1635; 0.0758 0.6484 0.4090; 0.1518 0.6163 0.6459; 0.1058 0.6050 0.8981; 0.0792 0.8616 0.0931; 0.1556 0.8783 0.3583; 0.0770 0.8628 0.6202; 0.1822 0.8349 0.8553; 0.4029 0.1432 0.1456; 0.3489 0.1630 0.3917; 0.3911 0.1318 0.6479; 0.3458 0.1082 0.9013; 0.4316 0.4312 0.3809; 0.3417 0.3859 0.6259; 0.4087 0.3668 0.8914; 0.4096 0.6527 0.1342; 0.3351 0.6586 0.3729; 0.3452 0.6040 0.9073; 0.3298 0.8996 0.1172; 0.4177 0.9125 0.3636; 0.3258 0.8967 0.6013; 0.6449 0.1138 0.1552; 0.5915 0.1292 0.4108; 0.6414 0.1212 0.6547; 0.5961 0.1179 0.9010; 0.5846 0.3582 0.1202; 0.6740 0.3546 0.3630; 0.5779 0.3699 0.6166; 0.6631 0.3642 0.8674; 0.6492 0.6061 0.1412; 0.5840 0.6241 0.4118; 0.6566 0.6055 0.6340; 0.5989 0.6242 0.8846; 0.5916 0.8620 0.1314; 0.6551 0.8682 0.3877; 0.5811 0.8539 0.6361; 0.6738 0.8608 0.8743; 0.9017 0.0978 0.1331; 0.8465 0.1320 0.3872; 0.8923 0.1404 0.6417; 0.8495 0.1518 0.8894; 0.8429 0.3682 0.1118; 0.9330 0.3931 0.3505; 0.8282 0.3989 0.6008; 0.9240 0.4022 0.8498; 0.9032 0.6146 0.1460; 0.8362 0.6264 0.3917; 0.8994 0.6388 0.6438; 0.8557 0.6380 0.8949; 0.8400 0.8579 0.1405; 0.9089 0.8872 0.3758; 0.8274 0.9014 0.6187", "N": "0.3344 0.4035 0.1472; 0.4223 0.6284 0.6491; 0.4315 0.8575 0.8614; 0.9235 0.9024 0.8810"}}, "run_times": ["tighter r²SCAN+rVV10 relaxations of the phases in our DFT code, 15 runs (96 atoms): 49 to 383 s each on 8 vCPUs (AMD EPYC, Intel Xeon).", "one route's r²SCAN+rVV10 relaxations and elastic bands in our DFT code, with starts and steps from PET-MAD, 4 runs (96 atoms): 614 to 4,187 s each on 8 vCPUs (Intel Xeon).", "a search for paths with PET-MAD, and its r²SCAN+rVV10 saddles in our DFT code, 2 runs (96 atoms): 670 to 956 s each on 16 vCPUs (AMD EPYC).", "r²SCAN+rVV10 single points in our DFT code, with a search for lower electronic states and Bader charges (96 atoms): 3,180 s on 8 vCPUs (Intel Xeon).", "the phases, bands and saddle relaxed again in r²SCAN, in our DFT code, with steps from PET-MAD (96 atoms): 3,275 s on 8 vCPUs (Intel Xeon).", "tighter r²SCAN relaxations of the phases in our DFT code (96 atoms): 825 s on 8 vCPUs (Intel Xeon).", "r²SCAN single points in our DFT code, with a search for lower electronic states (96 atoms): 1,606 s on 8 vCPUs (Intel Xeon).", "the phases, bands and saddle relaxed again in PBEsol, in our DFT code, with steps from PET-MAD (96 atoms): 1,047 s on 8 vCPUs (Intel Xeon).", "tighter PBEsol relaxations of the phases in our DFT code (96 atoms): 296 s on 8 vCPUs (Intel Xeon).", "PBEsol single points in our DFT code, with a search for lower electronic states (96 atoms): 205 s on 8 vCPUs (Intel Xeon).", "the phases, bands and saddle relaxed again in LDA, in our DFT code, with steps from PET-MAD (96 atoms): 2,777 s on 8 vCPUs (Intel Xeon).", "tighter LDA relaxations of the phases in our DFT code (96 atoms): 341 s on 8 vCPUs (Intel Xeon).", "LDA single points in our DFT code, with a search for lower electronic states (96 atoms): 189 s on 8 vCPUs (Intel Xeon).", "HSE06 single points in our DFT code, with a search for lower electronic states (96 atoms): 67 s on one H100.", "r²SCAN+rVV10 single points in our DFT code, with a search for lower electronic states and Berry phases (96 atoms): 1,346 s on 8 vCPUs (Intel Xeon).", "r²SCAN single points in our DFT code, with a search for lower electronic states and Berry phases (96 atoms): 2,749 s on 8 vCPUs (Intel Xeon).", "PBEsol single points in our DFT code, with a search for lower electronic states and Berry phases (96 atoms): 517 s on 8 vCPUs (Intel Xeon).", "LDA single points in our DFT code, with a search for lower electronic states and Berry phases (96 atoms): 257 s on 8 vCPUs (Intel Xeon).", "r²SCAN+rVV10 single points in our DFT code, with a search for lower electronic states, 2 runs (96 atoms): 479 to 838 s each on 8 vCPUs (Intel Xeon)."]}